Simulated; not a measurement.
{"series": "A molecule breaks one of a surface atom's bonds (the etchant: HCl; the proton's relay: none; the surface: amorphous SiO₂ with 4.1 OH per nm²; the site: 3; the bond: to *O (a back bond); the atom's bonds to the solid: 3)", "what_changes": "the atom's end groups", "about": "These values are gathered from the members' own records, and the series may have further members that aren't given here. A pair of members is compared in the methods that have both. The methods disagree on it if two put it in opposite orders, each by more than any stated margin, and it's otherwise too close to tell if one is within that margin. Signs are counted likewise. A percentage is null where the mean size is within the margin. Agreement between methods doesn't show that they're right.", "quantities": [{"quantity": "the barrier from the lowest earlier minimum on the surface to the saddle, in eV", "methods_and_checks": ["Plane-wave PAW DFT on slabs in the DFT code, with no zero-point terms. A learned potential proposed the structures, r²SCAN+rVV10 converged them, and any other method is a single point on those. Where 17 saddles from the same search were set against experiments, mostly for small molecules on silicon and metals, r²SCAN+rVV10's energy from the gas was off by 0.38 eV on average (70% of their mean size), and too low in 16. Against seven measured activation energies of eliminations from silanes, halodisilanes and germanes in the gas, r²SCAN+rVV10 with zero-point terms was off by 0.18 eV on average (8%), and missed our mark on the changes between like reactions (0.28 eV off, or about 100% of their mean size). On those molecules ωB97M-V (7%) and CCSD(T) (5%) met our marks. The highest step of one atom's removal didn't predict the measured activation energies of eight whole etches of Si and SiO₂, and missed our mark. Three of those, all by halogens or their atoms, had a stage for which no path to a stable product was found, and the other five were off by 0.8 eV on average (about 80%). RPBE has no dispersion term, so can put a state that dispersion binds, as it does a large adsorbed molecule, far too high. The methods' agreement is therefore also counted without it. A value “on a cluster” is a hybrid's on the slab, corrected to the named method on a cluster that is cut from it, and so isn't independent of that hybrid's."], "members": [{"member": "(OH)", "note": "Its own record lists a doubt. It counts from an adsorbed form off the path, in which the gas lies 5.2 Å from the nearest of the surface's reacting atoms, and 0.16 eV of it in r²SCAN+rVV10 is only the rise from there to the path's start.", "r²SCAN+rVV10": 1.53, "CCSD(T) on a cluster": 1.63, "HSE06-D3(BJ)": 1.53, "rev-vdW-DF2": 1.5, "RPBE": 1.58, "ωB97M-V": 1.51}, {"member": "F", "note": "Its own record lists a doubt.", "r²SCAN+rVV10": 1.45, "CCSD(T) on a cluster": 1.62, "HSE06-D3(BJ)": 1.44, "rev-vdW-DF2": 1.4, "RPBE": 1.46, "ωB97M-V": 1.48}], "agreement": {"margin": 0.03, "all methods but CCSD(T) on a cluster and RPBE": {"on_each_member's_sign": {"agree": 2, "disagree": 0}, "on_each_pair's_order": {"agree": 0, "disagree": 0, "too_close_to_tell": 1}}, "all methods": {"on_each_member's_sign": {"agree": 2, "disagree": 0}, "on_each_pair's_order": {"agree": 0, "disagree": 0, "too_close_to_tell": 1}}, "HSE06-D3(BJ) against r²SCAN+rVV10": {"on_each_member's_sign": {"agree": 2, "disagree": 0}, "on_each_pair's_order": {"agree": 1, "disagree": 0}, "mean_difference": -0.005, "mean_absolute_difference_as_percent_of_the_mean_size": 0.3, "mean_absolute_difference_in_changes_between_members_as_percent_of_their_mean_size": 12.5}, "rev-vdW-DF2 against r²SCAN+rVV10": {"on_each_member's_sign": {"agree": 2, "disagree": 0}, "on_each_pair's_order": {"agree": 1, "disagree": 0}, "mean_difference": -0.04, "mean_absolute_difference_as_percent_of_the_mean_size": 2.7, "mean_absolute_difference_in_changes_between_members_as_percent_of_their_mean_size": 25.0}, "ωB97M-V against r²SCAN+rVV10": {"on_each_member's_sign": {"agree": 2, "disagree": 0}, "on_each_pair's_order": {"agree": 0, "disagree": 0, "too_close_to_tell": 1}, "mean_difference": 0.005, "mean_absolute_difference_as_percent_of_the_mean_size": 1.7, "mean_absolute_difference_in_changes_between_members_as_percent_of_their_mean_size": 62.5}, "CCSD(T) on a cluster against r²SCAN+rVV10": {"on_each_member's_sign": {"agree": 2, "disagree": 0}, "on_each_pair's_order": {"agree": 0, "disagree": 0, "too_close_to_tell": 1}, "mean_difference": 0.135, "mean_absolute_difference_as_percent_of_the_mean_size": 9.1, "mean_absolute_difference_in_changes_between_members_as_percent_of_their_mean_size": 87.5}, "RPBE against r²SCAN+rVV10": {"on_each_member's_sign": {"agree": 2, "disagree": 0}, "on_each_pair's_order": {"agree": 1, "disagree": 0}, "mean_difference": 0.03, "mean_absolute_difference_as_percent_of_the_mean_size": 2.0, "mean_absolute_difference_in_changes_between_members_as_percent_of_their_mean_size": 50.0}}}, {"quantity": "the largest rise on the whole way from the reactants to the products, any desorption included, in eV", "methods_and_checks": ["Plane-wave PAW DFT on slabs in the DFT code, with no zero-point terms. A learned potential proposed the structures, r²SCAN+rVV10 converged them, and any other method is a single point on those. Where 17 saddles from the same search were set against experiments, mostly for small molecules on silicon and metals, r²SCAN+rVV10's energy from the gas was off by 0.38 eV on average (70% of their mean size), and too low in 16. Against seven measured activation energies of eliminations from silanes, halodisilanes and germanes in the gas, r²SCAN+rVV10 with zero-point terms was off by 0.18 eV on average (8%), and missed our mark on the changes between like reactions (0.28 eV off, or about 100% of their mean size). On those molecules ωB97M-V (7%) and CCSD(T) (5%) met our marks. The highest step of one atom's removal didn't predict the measured activation energies of eight whole etches of Si and SiO₂, and missed our mark. Three of those, all by halogens or their atoms, had a stage for which no path to a stable product was found, and the other five were off by 0.8 eV on average (about 80%). RPBE has no dispersion term, so can put a state that dispersion binds, as it does a large adsorbed molecule, far too high. The methods' agreement is therefore also counted without it. A value “on a cluster” is a hybrid's on the slab, corrected to the named method on a cluster that is cut from it, and so isn't independent of that hybrid's."], "members": [{"member": "(OH)", "note": "Its own record lists a doubt. It counts from an adsorbed form off the path, in which the gas lies 5.2 Å from the nearest of the surface's reacting atoms, and 0.16 eV of it in r²SCAN+rVV10 is only the rise from there to the path's start.", "r²SCAN+rVV10": 1.53, "CCSD(T) on a cluster": 1.63, "HSE06-D3(BJ)": 1.53, "rev-vdW-DF2": 1.5, "RPBE": 1.58, "ωB97M-V": 1.51}, {"member": "F", "note": "Its own record lists a doubt.", "r²SCAN+rVV10": 1.45, "CCSD(T) on a cluster": 1.62, "HSE06-D3(BJ)": 1.44, "rev-vdW-DF2": 1.4, "RPBE": 1.46, "ωB97M-V": 1.48}], "agreement": {"margin": 0.03, "all methods but CCSD(T) on a cluster and RPBE": {"on_each_member's_sign": {"agree": 2, "disagree": 0}, "on_each_pair's_order": {"agree": 0, "disagree": 0, "too_close_to_tell": 1}}, "all methods": {"on_each_member's_sign": {"agree": 2, "disagree": 0}, "on_each_pair's_order": {"agree": 0, "disagree": 0, "too_close_to_tell": 1}}, "HSE06-D3(BJ) against r²SCAN+rVV10": {"on_each_member's_sign": {"agree": 2, "disagree": 0}, "on_each_pair's_order": {"agree": 1, "disagree": 0}, "mean_difference": -0.005, "mean_absolute_difference_as_percent_of_the_mean_size": 0.3, "mean_absolute_difference_in_changes_between_members_as_percent_of_their_mean_size": 12.5}, "rev-vdW-DF2 against r²SCAN+rVV10": {"on_each_member's_sign": {"agree": 2, "disagree": 0}, "on_each_pair's_order": {"agree": 1, "disagree": 0}, "mean_difference": -0.04, "mean_absolute_difference_as_percent_of_the_mean_size": 2.7, "mean_absolute_difference_in_changes_between_members_as_percent_of_their_mean_size": 25.0}, "ωB97M-V against r²SCAN+rVV10": {"on_each_member's_sign": {"agree": 2, "disagree": 0}, "on_each_pair's_order": {"agree": 0, "disagree": 0, "too_close_to_tell": 1}, "mean_difference": 0.005, "mean_absolute_difference_as_percent_of_the_mean_size": 1.7, "mean_absolute_difference_in_changes_between_members_as_percent_of_their_mean_size": 62.5}, "CCSD(T) on a cluster against r²SCAN+rVV10": {"on_each_member's_sign": {"agree": 2, "disagree": 0}, "on_each_pair's_order": {"agree": 0, "disagree": 0, "too_close_to_tell": 1}, "mean_difference": 0.135, "mean_absolute_difference_as_percent_of_the_mean_size": 9.1, "mean_absolute_difference_in_changes_between_members_as_percent_of_their_mean_size": 87.5}, "RPBE against r²SCAN+rVV10": {"on_each_member's_sign": {"agree": 2, "disagree": 0}, "on_each_pair's_order": {"agree": 1, "disagree": 0}, "mean_difference": 0.03, "mean_absolute_difference_as_percent_of_the_mean_size": 2.0, "mean_absolute_difference_in_changes_between_members_as_percent_of_their_mean_size": 50.0}}}, {"quantity": "the saddle's energy from the gas, in eV", "methods_and_checks": ["Plane-wave PAW DFT on slabs in the DFT code, with no zero-point terms. A learned potential proposed the structures, r²SCAN+rVV10 converged them, and any other method is a single point on those. Where 17 saddles from the same search were set against experiments, mostly for small molecules on silicon and metals, r²SCAN+rVV10's energy from the gas was off by 0.38 eV on average (70% of their mean size), and too low in 16. Against seven measured activation energies of eliminations from silanes, halodisilanes and germanes in the gas, r²SCAN+rVV10 with zero-point terms was off by 0.18 eV on average (8%), and missed our mark on the changes between like reactions (0.28 eV off, or about 100% of their mean size). On those molecules ωB97M-V (7%) and CCSD(T) (5%) met our marks. The highest step of one atom's removal didn't predict the measured activation energies of eight whole etches of Si and SiO₂, and missed our mark. Three of those, all by halogens or their atoms, had a stage for which no path to a stable product was found, and the other five were off by 0.8 eV on average (about 80%). RPBE has no dispersion term, so can put a state that dispersion binds, as it does a large adsorbed molecule, far too high. The methods' agreement is therefore also counted without it. A value “on a cluster” is a hybrid's on the slab, corrected to the named method on a cluster that is cut from it, and so isn't independent of that hybrid's."], "members": [{"member": "(OH)", "note": "Its own record lists a doubt.", "r²SCAN+rVV10": 1.01, "CCSD(T) on a cluster": 1.23, "HSE06-D3(BJ)": 1.03, "rev-vdW-DF2": 1.03, "RPBE": 1.41, "ωB97M-V": 1.11}, {"member": "F", "note": "Its own record lists a doubt.", "r²SCAN+rVV10": 0.96, "CCSD(T) on a cluster": 1.19, "HSE06-D3(BJ)": 0.98, "rev-vdW-DF2": 0.97, "RPBE": 1.34, "ωB97M-V": 1.05}], "agreement": {"margin": 0.03, "all methods but CCSD(T) on a cluster and RPBE": {"on_each_member's_sign": {"agree": 2, "disagree": 0}, "on_each_pair's_order": {"agree": 1, "disagree": 0}}, "all methods": {"on_each_member's_sign": {"agree": 2, "disagree": 0}, "on_each_pair's_order": {"agree": 1, "disagree": 0}}, "HSE06-D3(BJ) against r²SCAN+rVV10": {"on_each_member's_sign": {"agree": 2, "disagree": 0}, "on_each_pair's_order": {"agree": 1, "disagree": 0}, "mean_difference": 0.02, "mean_absolute_difference_as_percent_of_the_mean_size": 2.0, "mean_absolute_difference_in_changes_between_members_as_percent_of_their_mean_size": 0.0}, "rev-vdW-DF2 against r²SCAN+rVV10": {"on_each_member's_sign": {"agree": 2, "disagree": 0}, "on_each_pair's_order": {"agree": 1, "disagree": 0}, "mean_difference": 0.015, "mean_absolute_difference_as_percent_of_the_mean_size": 1.5, "mean_absolute_difference_in_changes_between_members_as_percent_of_their_mean_size": 20.0}, "ωB97M-V against r²SCAN+rVV10": {"on_each_member's_sign": {"agree": 2, "disagree": 0}, "on_each_pair's_order": {"agree": 1, "disagree": 0}, "mean_difference": 0.095, "mean_absolute_difference_as_percent_of_the_mean_size": 9.6, "mean_absolute_difference_in_changes_between_members_as_percent_of_their_mean_size": 20.0}, "CCSD(T) on a cluster against r²SCAN+rVV10": {"on_each_member's_sign": {"agree": 2, "disagree": 0}, "on_each_pair's_order": {"agree": 1, "disagree": 0}, "mean_difference": 0.225, "mean_absolute_difference_as_percent_of_the_mean_size": 22.8, "mean_absolute_difference_in_changes_between_members_as_percent_of_their_mean_size": 20.0}, "RPBE against r²SCAN+rVV10": {"on_each_member's_sign": {"agree": 2, "disagree": 0}, "on_each_pair's_order": {"agree": 1, "disagree": 0}, "mean_difference": 0.39, "mean_absolute_difference_as_percent_of_the_mean_size": 39.6, "mean_absolute_difference_in_changes_between_members_as_percent_of_their_mean_size": 40.0}}}, {"quantity": "the adsorption energy, in eV", "methods_and_checks": ["Plane-wave PAW DFT on slabs in the DFT code, with no zero-point terms. A learned potential proposed the structures, r²SCAN+rVV10 converged them, and any other method is a single point on those. Where 17 saddles from the same search were set against experiments, mostly for small molecules on silicon and metals, r²SCAN+rVV10's energy from the gas was off by 0.38 eV on average (70% of their mean size), and too low in 16. Against seven measured activation energies of eliminations from silanes, halodisilanes and germanes in the gas, r²SCAN+rVV10 with zero-point terms was off by 0.18 eV on average (8%), and missed our mark on the changes between like reactions (0.28 eV off, or about 100% of their mean size). On those molecules ωB97M-V (7%) and CCSD(T) (5%) met our marks. The highest step of one atom's removal didn't predict the measured activation energies of eight whole etches of Si and SiO₂, and missed our mark. Three of those, all by halogens or their atoms, had a stage for which no path to a stable product was found, and the other five were off by 0.8 eV on average (about 80%). RPBE has no dispersion term, so can put a state that dispersion binds, as it does a large adsorbed molecule, far too high. The methods' agreement is therefore also counted without it. A value “on a cluster” is a hybrid's on the slab, corrected to the named method on a cluster that is cut from it, and so isn't independent of that hybrid's."], "members": [{"member": "(OH)", "note": "Its own record lists a doubt.", "r²SCAN+rVV10": -0.52, "CCSD(T) on a cluster": -0.4, "HSE06-D3(BJ)": -0.49, "rev-vdW-DF2": -0.47, "RPBE": -0.17, "ωB97M-V": -0.41}, {"member": "F", "note": "Its own record lists a doubt.", "r²SCAN+rVV10": -0.49, "CCSD(T) on a cluster": -0.42, "HSE06-D3(BJ)": -0.46, "rev-vdW-DF2": -0.43, "RPBE": -0.11, "ωB97M-V": -0.43}], "agreement": {"margin": 0.03, "all methods but CCSD(T) on a cluster and RPBE": {"on_each_member's_sign": {"agree": 2, "disagree": 0}, "on_each_pair's_order": {"agree": 0, "disagree": 0, "too_close_to_tell": 1}}, "all methods": {"on_each_member's_sign": {"agree": 2, "disagree": 0}, "on_each_pair's_order": {"agree": 0, "disagree": 0, "too_close_to_tell": 1}}, "HSE06-D3(BJ) against r²SCAN+rVV10": {"on_each_member's_sign": {"agree": 2, "disagree": 0}, "on_each_pair's_order": {"agree": 0, "disagree": 0, "too_close_to_tell": 1}, "mean_difference": 0.03, "mean_absolute_difference_as_percent_of_the_mean_size": 5.9, "mean_absolute_difference_in_changes_between_members_as_percent_of_their_mean_size": 0.0}, "rev-vdW-DF2 against r²SCAN+rVV10": {"on_each_member's_sign": {"agree": 2, "disagree": 0}, "on_each_pair's_order": {"agree": 0, "disagree": 0, "too_close_to_tell": 1}, "mean_difference": 0.055, "mean_absolute_difference_as_percent_of_the_mean_size": 10.9, "mean_absolute_difference_in_changes_between_members_as_percent_of_their_mean_size": 33.3}, "ωB97M-V against r²SCAN+rVV10": {"on_each_member's_sign": {"agree": 2, "disagree": 0}, "on_each_pair's_order": {"agree": 0, "disagree": 0, "too_close_to_tell": 1}, "mean_difference": 0.085, "mean_absolute_difference_as_percent_of_the_mean_size": 16.8, "mean_absolute_difference_in_changes_between_members_as_percent_of_their_mean_size": 166.7}, "CCSD(T) on a cluster against r²SCAN+rVV10": {"on_each_member's_sign": {"agree": 2, "disagree": 0}, "on_each_pair's_order": {"agree": 0, "disagree": 0, "too_close_to_tell": 1}, "mean_difference": 0.095, "mean_absolute_difference_as_percent_of_the_mean_size": 18.8, "mean_absolute_difference_in_changes_between_members_as_percent_of_their_mean_size": 166.7}, "RPBE against r²SCAN+rVV10": {"on_each_member's_sign": {"agree": 2, "disagree": 0}, "on_each_pair's_order": {"agree": 0, "disagree": 0, "too_close_to_tell": 1}, "mean_difference": 0.365, "mean_absolute_difference_as_percent_of_the_mean_size": 72.3, "mean_absolute_difference_in_changes_between_members_as_percent_of_their_mean_size": 100.0}}}, {"quantity": "the reaction energy, in eV", "methods_and_checks": ["Plane-wave PAW DFT on slabs in the DFT code, with no zero-point terms. A learned potential proposed the structures, r²SCAN+rVV10 converged them, and any other method is a single point on those. Where 17 saddles from the same search were set against experiments, mostly for small molecules on silicon and metals, r²SCAN+rVV10's energy from the gas was off by 0.38 eV on average (70% of their mean size), and too low in 16. Against seven measured activation energies of eliminations from silanes, halodisilanes and germanes in the gas, r²SCAN+rVV10 with zero-point terms was off by 0.18 eV on average (8%), and missed our mark on the changes between like reactions (0.28 eV off, or about 100% of their mean size). On those molecules ωB97M-V (7%) and CCSD(T) (5%) met our marks. The highest step of one atom's removal didn't predict the measured activation energies of eight whole etches of Si and SiO₂, and missed our mark. Three of those, all by halogens or their atoms, had a stage for which no path to a stable product was found, and the other five were off by 0.8 eV on average (about 80%). RPBE has no dispersion term, so can put a state that dispersion binds, as it does a large adsorbed molecule, far too high. The methods' agreement is therefore also counted without it. A value “on a cluster” is a hybrid's on the slab, corrected to the named method on a cluster that is cut from it, and so isn't independent of that hybrid's."], "members": [{"member": "(OH)", "note": "Its own record lists a doubt. It's to the lowest product found, which is at another bond or site than the path. The path's own is -0.55 eV in r²SCAN+rVV10.", "r²SCAN+rVV10": -1.08, "CCSD(T) on a cluster": -0.99, "HSE06-D3(BJ)": -1.06, "rev-vdW-DF2": -1.01, "RPBE": -0.72, "ωB97M-V": -1.07}, {"member": "F", "note": "Its own record lists a doubt. It's to the lowest product found, which is at another bond or site than the path. The path's own is -0.56 eV in r²SCAN+rVV10.", "r²SCAN+rVV10": -1.1, "CCSD(T) on a cluster": -1.0, "HSE06-D3(BJ)": -1.08, "rev-vdW-DF2": -1.02, "RPBE": -0.79, "ωB97M-V": -1.08}], "agreement": {"margin": 0.03, "all methods but CCSD(T) on a cluster and RPBE": {"on_each_member's_sign": {"agree": 2, "disagree": 0}, "on_each_pair's_order": {"agree": 0, "disagree": 0, "too_close_to_tell": 1}}, "all methods": {"on_each_member's_sign": {"agree": 2, "disagree": 0}, "on_each_pair's_order": {"agree": 0, "disagree": 0, "too_close_to_tell": 1}}, "HSE06-D3(BJ) against r²SCAN+rVV10": {"on_each_member's_sign": {"agree": 2, "disagree": 0}, "on_each_pair's_order": {"agree": 0, "disagree": 0, "too_close_to_tell": 1}, "mean_difference": 0.02, "mean_absolute_difference_as_percent_of_the_mean_size": 1.8, "mean_absolute_difference_in_changes_between_members_as_percent_of_their_mean_size": null}, "rev-vdW-DF2 against r²SCAN+rVV10": {"on_each_member's_sign": {"agree": 2, "disagree": 0}, "on_each_pair's_order": {"agree": 0, "disagree": 0, "too_close_to_tell": 1}, "mean_difference": 0.075, "mean_absolute_difference_as_percent_of_the_mean_size": 6.9, "mean_absolute_difference_in_changes_between_members_as_percent_of_their_mean_size": null}, "ωB97M-V against r²SCAN+rVV10": {"on_each_member's_sign": {"agree": 2, "disagree": 0}, "on_each_pair's_order": {"agree": 0, "disagree": 0, "too_close_to_tell": 1}, "mean_difference": 0.015, "mean_absolute_difference_as_percent_of_the_mean_size": 1.4, "mean_absolute_difference_in_changes_between_members_as_percent_of_their_mean_size": null}, "CCSD(T) on a cluster against r²SCAN+rVV10": {"on_each_member's_sign": {"agree": 2, "disagree": 0}, "on_each_pair's_order": {"agree": 0, "disagree": 0, "too_close_to_tell": 1}, "mean_difference": 0.095, "mean_absolute_difference_as_percent_of_the_mean_size": 8.7, "mean_absolute_difference_in_changes_between_members_as_percent_of_their_mean_size": null}, "RPBE against r²SCAN+rVV10": {"on_each_member's_sign": {"agree": 2, "disagree": 0}, "on_each_pair's_order": {"agree": 0, "disagree": 0, "too_close_to_tell": 1}, "mean_difference": 0.335, "mean_absolute_difference_as_percent_of_the_mean_size": 30.7, "mean_absolute_difference_in_changes_between_members_as_percent_of_their_mean_size": null}}}]}